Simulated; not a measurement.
{"formula": "SrBi2Nb2O9", "space_group": "Cmc2_1", "property": "relaxed structure and ground state", "method": {"name": "revPBE+D3", "program": "dft", "in_general": "The crystal is relaxed with density functional theory in a plane-wave PAW code, using revPBE+D3, with spin. That is revPBE, a GGA functional, with the D3(BJ) correction for dispersion forces. DFT starts from a learned potential's guess (PET-MAD or PET-OMat) where that lies near the starting structure, and from the starting structure too where the guess goes far. A few collinear magnetic orders are tried wherever a moment survives, and the relaxation keeps the starting symmetry unless such an order lowers it. All this is at 0 K, for perfectly ordered crystals, without zero-point energy, spin–orbit coupling or a Hubbard U.", "caveats": ["Spin–orbit coupling, which is left out, may narrow this gap. In our tests on 266 insulators with bismuth, pooled over methods from PBE and r²SCAN to hybrids and G₀W₀, it took 0.45 eV off the gap in the median, and up to 1.7."]}, "structure": {"cell": {"a": 24.764, "b": 5.563, "c": 5.568}, "sites": [["Sr", "4a", 0, 0.2474, 0], ["Bi", "8b", 0.1993, 0.2228, 0.046], ["Nb", "8b", 0.085, 0.2524, 0.4913], ["O", "4a", 0, 0.3016, 0.4579], ["O", "8b", 0.0687, 0.0277, 0.741], ["O", "8b", 0.0875, 0.4623, 0.1805], ["O", "8b", 0.1588, 0.184, 0.4611], ["O", "8b", 0.248, 0.4905, 0.2679]], "relaxed_in": "revPBE+D3", "starting_structure": "a calculated one from the Materials Project", "before_relaxation": {"space_group": "Cmc2_1", "cell": {"a": 25.405, "b": 5.648, "c": 5.688}, "sites": [["Sr", "4a", 0, 0.2484, 0], ["Bi", "8b", 0.2003, 0.2138, 0.0822], ["Nb", "8b", 0.0827, 0.2513, 0.4919], ["O", "4a", 0, 0.3065, 0.4506], ["O", "8b", 0.0653, 0.0242, 0.7326], ["O", "8b", 0.0863, 0.471, 0.1856], ["O", "8b", 0.1551, 0.1689, 0.4544], ["O", "8b", 0.2493, 0.4784, 0.291]]}}, "values": {"volume_Å3_per_atom": 13.7, "density_g_per_cm3": 7.23, "formation_energy_eV_per_atom": -2.242, "band_gap_eV": 2.55, "least_direct_gap_eV": 2.55, "magnetic_order": "none"}, "notes_on_the_results": {"notes": ["Relaxed SrBi₂Nb₂O₉: space group Cmc2_1, 28 atoms in the primitive cell, 13.70 Å³ per atom, 7.23 g/cm³", "Neighbours: Sr has 10 O (8 at 2.52 to 2.67 and 2 at 3.03 to 3.06 Å) [2 more O at 3.24 Å]. Bi has 6 O at 2.21 to 2.53 Å. Nb has 6 O at 1.87 to 2.13 Å [NbO₆ octahedron, uneven bonds, angles 81 to 101°]. O1 has 2 Nb at 2.13 Å (162° apart) and 4 Sr (2 at 2.52 to 2.57 and 2 at 3.03 to 3.06 Å). O2 has 2 Nb at 1.91 and 2.13 Å (156° apart) and 2 Sr at 2.54 and 2.65 Å. O3 has 2 Nb at 1.91 and 2.09 Å (157° apart) and 1 Sr at 2.67 Å. O4 has 1 Nb at 1.87 Å and 2 Bi at 2.52 and 2.53 Å. O5 has 4 Bi at 2.21 to 2.53 Å. The shortest Sr–Nb distance is 3.45 Å, Bi–Bi 3.73 Å, Bi–Nb 3.77 Å, Sr–Sr 3.91 Å and Nb–Nb 3.92 Å.", "Formation energy: −2.242 eV per atom, from fcc Sr (space group Fm-3m), rhombohedral Bi (space group R-3m), bcc Nb (space group Im-3m) and O₂ molecules.", "Magnetism: no moments survive from a start with parallel spins.", "Band gap (revPBE+D3): 2.55 eV, direct, at the zone-boundary point k = (1, 0, 0). The conduction bands are as low at Γ, to within 0.01 eV. Spin–orbit coupling, which is left out, may narrow this gap. In our tests on 266 insulators with bismuth, pooled over methods from PBE and r²SCAN to hybrids and G₀W₀, it took 0.45 eV off the gap in the median, and up to 1.7. Here k is in the reciprocal axes of the conventional cell."]}, "run_times": {"this_calculation": ["The learned potential PET-MAD, first guess at the structure, which DFT may not use (28 atoms): 14 s on 4 vCPUs (AMD EPYC).", "revPBE+D3 single point, 2 runs (28 atoms): 25 s (36 k-points, spin-polarised) and 29 s (100 k-points) on 4 vCPUs (AMD EPYC).", "revPBE+D3 relaxation (28 atoms, 36 k-points, 9 steps): 21 s on 16 vCPUs (Intel Xeon).", "revPBE+D3 single point with band energies (28 atoms, 36 k-points, bands at 43 k-points): 17 s on 16 vCPUs (Intel Xeon).", "revPBE+D3 single point with band energies (28 atoms, 36 k-points, bands at 10 k-points): 16 s on 4 vCPUs (AMD EPYC).", "s-dftd3, D3 dispersion energies at several volumes (28 atoms): 1 s on 4 vCPUs (AMD EPYC).", "Together these used 16 vCPU-minutes."]}}